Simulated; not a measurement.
{"formula": "LiTlTcF6", "space_group": "P-31c", "property": "electric field gradients and quadrupole couplings", "method": {"name": "r²SCAN", "program": "dft", "known_error": "In our tests on 74 crystals, none a known magnet or with a U, 83 quadrupole couplings lay typically 10% from the measured ones, but small ones can be far off, and in four salts with nearly degenerate d orbitals Fe's Mössbauer splittings were mostly 1.6 to 3 times too large."}, "notes": ["The gradients are for atoms at rest. Vzz is the tensor's principal value of largest size. A coupling is the size of eQVzz/h, for the isotope's tabulated quadrupole moment Q (Stone, IAEA, INDC(NDS)-0833, 2021).", "Spin–orbit coupling is left out, which can move the gradients at and beside Tl. In our tests it moved some heavy elements' by next to nothing, and Bi's in Bi₂Se₃ by over half.", "We haven't compared a gradient at Tl with measurement, so the known error doesn't cover it.", "The gradients are those of the magnetic state, whose order, uneven filling of the orbitals or slight distortion can give a site a gradient or an asymmetry that the structure's symmetry forbids. Where it makes a site's atoms differ, the largest is given. An NQR line leaves out the hyperfine field of that order, which would split it.", "The remaining notes are on the crystal's structure and ground state.", "r²SCAN can choose the wrong magnetic order, or give one to a crystal that really has none."], "caution": "The crystal's structure or ground state is in some doubt; see the notes after the results.", "structure": {"cell": {"a": 5.264, "c": 12.287}, "sites": [["Li", "2c", "1/3", "2/3", 0.25], ["Tl", "2b", 0, 0, 0], ["Tc", "2d", "2/3", "1/3", 0.25], ["F", "12i", 0.014, 0.3747, 0.6616]], "relaxed_in": "r²SCAN", "starting_structure": "a calculated one from the Alexandria database"}, "values": {"sites": {"Li": {"Vzz_1e21_V_per_m2": -0.02, "asymmetry": 0.0, "Vzz_axis": "along c", "isotope": "7Li", "quadrupole_coupling_size_MHz": 0.019, "highest_NQR_line_MHz": 0.01}, "Tl": {"Vzz_1e21_V_per_m2": -8.93, "asymmetry": 0.0}, "Tc": {"Vzz_1e21_V_per_m2": 1.68, "asymmetry": 0.0, "isotope": "99Tc", "quadrupole_coupling_size_MHz": 5.25, "highest_NQR_line_MHz": 0.874}, "F": {"Vzz_1e21_V_per_m2": 10.2, "asymmetry": 0.2}}}, "ground_state": {"method": "r²SCAN", "program": "dft", "energy_above_hull_meV_per_atom": 27, "magnetic_order": "antiferromagnetic", "kind_of_order_is_decided_in_this_method": false}, "notes_on_the_results": {"notes": ["The remaining notes are on the crystal's structure and ground state.", "The magnetic order is undecided, since the lowest states are too close to rank with confidence.", "The gap depends on the order: in r²SCAN and on the same k-points, another state, with a net moment of 3.0 μB per formula unit, has a gap that is 0.16 eV narrower.", "Without a U, the gap in r²SCAN of a compound with moments on an open d shell can be several times too narrow."]}, "run_times": {"this_property": ["r²SCAN single point with electric field gradients (18 atoms, 147 k-points, spin-polarised): 20 s on 16 vCPUs (Intel Xeon)."]}}